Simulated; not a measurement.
{"material": "monolayer HfS₂ on ZrSiTe", "family": "contacts to monolayer semiconductors", "design": {"channel": "HfS2", "contact": "ZrSiTe", "face": null}, "system": "monolayer HfS₂ on ZrSiTe", "channel": "HfS₂", "contact": "ZrSiTe", "contact_structure": "ZrSiS type", "contact_face": "(001)", "method": "One unstrained sheet on a slab of the contact, relaxed in r²SCAN+rVV10 by our DFT code, with 0.1 eV of Gaussian smearing, from a structure that the learned potential PET-MAD had chosen and relaxed. The free sheet's HSE06 band edges, with spin–orbit shifts from r²SCAN in VASP, are placed by the electrostatic potential at the sheet's innermost atoms. The values are the cells' weighted mean.", "check_against_measurements": {"summary": "Against published spectra of 18 monolayers on clean conductors (such as those of Bruix et al.), hole barriers were 0.20 eV off (root mean square, and 0.64 at worst), and the change from one channel to another 0.13 eV off, while three monolayer transistors' electron barriers (Xing et al. and Liu et al.) were 0.16 to 0.63 eV under the calculated ones. The change from one contact to another is much less sure: in those spectra it was 0.23 eV off, no better than predicting no change (0.20), and in devices, mostly of thicker flakes that were calculated as one sheet, it was 0.34 eV off against 0.42, a gain that rests on one laboratory's series, with only 5 of 14 large calculated changes measured at half their size or more. One more measured contact gave no result, as its relaxation didn't settle. A later comparison, with one spectrum each of MoSSe, WSSe, PtTe₂, phosphorene, arsenene and PbI₂ (such as that of Sakano et al.), was worse: their hole barriers were 0.38 eV off (0.73 for phosphorene), and a change of channel 0.41 eV, against 0.73 for predicting none. Beyond those, only the dichalcogenides of Mo and W, PtSe₂, InSe and GaSe were compared. The other properties, the metallic compounds and most of the other contacts weren't.", "properties": {"electron barrier": {"bar": "missed, with an error of 0.23 eV in a change of contact in spectra, against 0.20 for predicting no change, though it met the bar in devices and, over all the spectra, for a change of channel", "least_change_taken_as_resolved": "0.45 eV"}, "hole barrier": {"bar": "missed, with an error of 0.23 eV in a change of contact in spectra, against 0.20 for predicting no change, though it met the bar in devices and, over all the spectra, for a change of channel", "least_change_taken_as_resolved": "0.45 eV"}}, "failed": {"a barrier's change between two contacts, against spectra": "an error in a change of 0.23 eV, against a bar of 0.40 and 0.20 for predicting no change, though it beat that against devices"}}, "limits": "This is an ideal, clean and static contact to an undoped sheet, unlike a metal that is evaporated straight onto one. The free sheet's edges are moved rigidly, which leaves out the contact's screening of the gap and the mixing of their states. Barriers read from transistors can be far lower. Only pure Fe, Co and Ni have spin, and no charge density wave is looked for, though a contact's free top layer can relax into one. The sheet can shift one thin slab's work function by up to about 0.3 eV.", "definitions": "The electron barrier is the sheet's conduction edge less the Fermi level, and the hole barrier the Fermi level less its valence edge. The spacing is between the two facing planes of atoms. The work of separation parts the two without letting either relax.", "free_sheet": {"structure": "1T", "lattice_A": [3.633, 3.633], "ionisation_energy_eV": 6.946, "electron_affinity_eV": 4.893}, "values": {"electron_barrier_eV": 0.29, "hole_barrier_eV": 1.763, "work_function_of_slab_underside_eV": 4.912, "vacuum_level_change_on_adding_sheet_eV": 0.263, "rigid_work_of_separation_J_per_m2": 0.258, "spacing_between_outer_planes_A": 3.463}, "cells": [{"contact_thickness": "1 layer", "contact_strains": [0.0247, -0.014], "area_A2": 68.59, "weight": 0.781, "values": {"electron_barrier_eV": 0.294, "hole_barrier_eV": 1.759, "work_function_of_slab_underside_eV": 4.926, "vacuum_level_change_on_adding_sheet_eV": 0.253, "rigid_work_of_separation_J_per_m2": 0.256, "spacing_between_outer_planes_A": 3.466}, "largest_force_eV_per_A": 0.03, "structure_from_learned_potential": {"cell_A": [[3.633, 0.0, 0.0], [0.0, 18.879, 0.0], [0.0, 0.0, 27.454]], "symbols": ["Hf", "S", "S", "Hf", "S", "S", "Hf", "S", "S", "Hf", "S", "S", "Hf", "S", "S", "Hf", "S", "S", "Te", "Te", "Te", "Te", "Te", "Zr", "Zr", "Zr", "Zr", "Zr", "Si", "Si", "Si", "Si", "Si", "Si", "Si", "Si", "Si", "Si", "Zr", "Zr", "Zr", "Zr", "Zr", "Te", "Te", "Te", "Te", "Te"], "positions_A": [[2.956, 0.077, 18.857], [2.956, 2.119, 20.367], [4.778, 1.178, 17.452], [4.771, 3.22, 18.983], [4.775, 5.292, 20.454], [6.584, 4.297, 17.571], [2.959, 6.362, 19.045], [2.957, 8.488, 20.436], [4.781, 7.386, 17.588], [4.772, 9.503, 18.985], [4.777, 11.661, 20.318], [6.585, 10.498, 17.507], [2.96, 12.65, 18.851], [2.959, 14.775, 20.236], [4.782, 13.676, 17.381], [4.775, 15.802, 18.798], [4.774, 17.878, 20.257], [6.587, 16.878, 17.372], [-0.002, 15.105, 13.998], [0.009, 11.334, 13.986], [-0.008, 7.554, 14.0], [0.009, 3.768, 13.985], [0.0, -0.007, 13.996], [1.821, 13.219, 12.628], [1.816, 9.439, 12.626], [1.817, 5.663, 12.63], [1.821, 1.879, 12.628], [1.814, 16.987, 12.629], [0.002, 13.218, 10.494], [0.0, 9.442, 10.494], [0.001, 5.666, 10.496], [0.002, 1.888, 10.494], [-0.0, 16.992, 10.494], [1.817, 15.104, 10.511], [1.817, 11.329, 10.512], [1.816, 7.553, 10.512], [1.818, 3.775, 10.512], [1.817, -0.002, 10.511], [0.0, 15.103, 8.384], [0.0, 11.327, 8.384], [0.0, 7.552, 8.384], [0.0, 3.776, 8.384], [0.0, 0.0, 8.384], [1.817, 13.215, 7.0], [1.817, 9.439, 7.0], [1.817, 5.664, 7.0], [1.817, 1.888, 7.0], [1.817, 16.991, 7.0]]}, "structure_after_dft": {"cell_A": [[3.633, 0.0, 0.0], [0.0, 18.879, 0.0], [0.0, 0.0, 27.454]], "symbols": ["Hf", "S", "S", "Hf", "S", "S", "Hf", "S", "S", "Hf", "S", "S", "Hf", "S", "S", "Hf", "S", "S", "Te", "Te", "Te", "Te", "Te", "Zr", "Zr", "Zr", "Zr", "Zr", "Si", "Si", "Si", "Si", "Si", "Si", "Si", "Si", "Si", "Si", "Zr", "Zr", "Zr", "Zr", "Zr", "Te", "Te", "Te", "Te", "Te"], "positions_A": [[2.958, 0.079, 18.831], [2.96, 2.116, 20.354], [4.78, 1.184, 17.43], [4.777, 3.224, 18.964], [4.776, 5.29, 20.448], [6.589, 4.301, 17.552], [2.961, 6.367, 19.029], [2.96, 8.483, 20.436], [4.78, 7.392, 17.575], [4.775, 9.508, 18.978], [4.776, 11.66, 20.323], [6.589, 10.5, 17.5], [2.961, 12.653, 18.844], [2.959, 14.78, 20.229], [4.78, 13.673, 17.374], [4.776, 15.805, 18.776], [4.776, 17.88, 20.242], [6.588, 16.878, 17.35], [-0.004, 15.103, 13.998], [0.008, 11.334, 13.992], [-0.009, 7.554, 14.007], [0.008, 3.77, 13.992], [-0.003, -0.005, 13.999], [1.82, 13.218, 12.637], [1.816, 9.44, 12.641], [1.815, 5.665, 12.642], [1.82, 1.884, 12.64], [1.812, 16.989, 12.64], [0.001, 13.216, 10.499], [-0.0, 9.44, 10.501], [-0.0, 5.664, 10.502], [0.001, 1.887, 10.5], [-0.002, 16.991, 10.5], [1.816, 15.104, 10.523], [1.818, 11.328, 10.524], [1.816, 7.552, 10.526], [1.817, 3.776, 10.525], [1.816, -0.001, 10.524], [0.0, 15.103, 8.385], [0.0, 11.327, 8.385], [0.0, 7.552, 8.385], [0.0, 3.776, 8.385], [0.0, 0.0, 8.385], [1.817, 13.215, 7.023], [1.817, 9.439, 7.023], [1.817, 5.664, 7.023], [1.817, 1.888, 7.023], [1.817, 16.991, 7.023]]}}, {"contact_thickness": "1 layer", "contact_strains": [-0.014, -0.0241], "area_A2": 91.46, "weight": 0.219, "values": {"electron_barrier_eV": 0.277, "hole_barrier_eV": 1.776, "work_function_of_slab_underside_eV": 4.861, "vacuum_level_change_on_adding_sheet_eV": 0.298, "rigid_work_of_separation_J_per_m2": 0.265, "spacing_between_outer_planes_A": 3.453}, "largest_force_eV_per_A": 0.006, "structure_from_learned_potential": {"cell_A": [[3.633, 0.0, 0.0], [0.0, 25.172, 0.0], [0.0, 0.0, 27.664]], "symbols": ["Hf", "S", "S", "Hf", "S", "S", "Hf", "S", "S", "Hf", "S", "S", "Hf", "S", "S", "Hf", "S", "S", "Hf", "S", "S", "Hf", "S", "S", "Te", "Te", "Te", "Te", "Te", "Te", "Te", "Zr", "Zr", "Zr", "Zr", "Zr", "Zr", "Zr", "Si", "Si", "Si", "Si", "Si", "Si", "Si", "Si", "Si", "Si", "Si", "Si", "Si", "Si", "Zr", "Zr", "Zr", "Zr", "Zr", "Zr", "Zr", "Te", "Te", "Te", "Te", "Te", "Te", "Te"], "positions_A": [[1.063, 10.657, 19.043], [1.062, 12.69, 20.561], [2.875, 11.765, 17.65], [2.879, 13.799, 19.181], [2.876, 15.86, 20.664], [4.699, 14.879, 17.767], [1.057, 16.936, 19.257], [1.062, 19.051, 20.664], [2.87, 17.968, 17.811], [2.88, 20.074, 19.219], [2.879, 22.227, 20.568], [4.701, 21.07, 17.741], [1.06, 23.214, 19.102], [1.068, 25.379, 20.428], [2.874, 24.204, 17.618], [2.885, 26.362, 18.96], [2.883, 28.496, 20.336], [4.709, 27.385, 17.49], [1.066, 29.518, 18.896], [1.068, 31.61, 20.333], [2.876, 30.585, 17.461], [2.883, 32.678, 18.926], [2.881, 34.724, 20.424], [4.707, 33.78, 17.516], [-0.007, 21.582, 14.158], [0.012, 17.98, 14.148], [-0.005, 14.378, 14.157], [0.005, 10.779, 14.147], [0.002, 7.188, 14.149], [-0.003, 3.598, 14.149], [0.009, 0.007, 14.141], [1.819, 19.78, 12.728], [1.82, 16.177, 12.728], [1.815, 12.581, 12.727], [1.822, 8.983, 12.724], [1.813, 5.392, 12.724], [1.822, 1.802, 12.722], [1.816, 23.374, 12.723], [0.001, 19.779, 10.584], [0.002, 16.182, 10.584], [-0.0, 12.586, 10.583], [0.002, 8.99, 10.581], [-0.001, 5.394, 10.58], [0.002, 1.799, 10.58], [0.0, 23.374, 10.581], [1.816, 21.576, 10.578], [1.818, 17.98, 10.58], [1.816, 14.383, 10.579], [1.817, 10.787, 10.578], [1.817, 7.191, 10.576], [1.816, 3.596, 10.575], [1.817, -0.0, 10.576], [0.0, 21.576, 8.444], [0.0, 17.98, 8.444], [0.0, 14.384, 8.444], [0.0, 10.788, 8.444], [0.0, 7.192, 8.444], [0.0, 3.596, 8.444], [0.0, 0.0, 8.444], [1.817, 19.778, 7.0], [1.817, 16.182, 7.0], [1.817, 12.586, 7.0], [1.817, 8.99, 7.0], [1.817, 5.394, 7.0], [1.817, 1.798, 7.0], [1.817, 23.374, 7.0]]}, "structure_after_dft": {"cell_A": [[3.633, 0.0, 0.0], [0.0, 25.172, 0.0], [0.0, 0.0, 27.664]], "symbols": ["Hf", "S", "S", "Hf", "S", "S", "Hf", "S", "S", "Hf", "S", "S", "Hf", "S", "S", "Hf", "S", "S", "Hf", "S", "S", "Hf", "S", "S", "Te", "Te", "Te", "Te", "Te", "Te", "Te", "Zr", "Zr", "Zr", "Zr", "Zr", "Zr", "Zr", "Si", "Si", "Si", "Si", "Si", "Si", "Si", "Si", "Si", "Si", "Si", "Si", "Si", "Si", "Zr", "Zr", "Zr", "Zr", "Zr", "Zr", "Zr", "Te", "Te", "Te", "Te", "Te", "Te", "Te"], "positions_A": [[1.066, 10.657, 19.017], [1.065, 12.69, 20.543], [2.878, 11.765, 17.624], [2.883, 13.8, 19.153], [2.882, 15.858, 20.643], [4.703, 14.88, 17.738], [1.064, 16.94, 19.228], [1.066, 19.048, 20.646], [2.878, 17.972, 17.781], [2.885, 20.08, 19.195], [2.882, 22.222, 20.558], [4.704, 21.076, 17.717], [1.063, 23.22, 19.083], [1.066, 25.377, 20.422], [2.877, 24.206, 17.6], [2.885, 26.367, 18.944], [2.882, 28.498, 20.325], [4.704, 27.384, 17.474], [1.064, 29.521, 18.872], [1.065, 31.611, 20.316], [2.876, 30.583, 17.438], [2.882, 32.679, 18.897], [2.883, 34.722, 20.407], [4.704, 33.782, 17.49], [-0.008, 21.584, 14.164], [0.008, 17.981, 14.156], [-0.007, 14.378, 14.164], [0.005, 10.779, 14.151], [-0.001, 7.188, 14.148], [-0.004, 3.599, 14.149], [0.008, 0.009, 14.149], [1.817, 19.782, 12.744], [1.818, 16.18, 12.744], [1.814, 12.583, 12.742], [1.821, 8.986, 12.736], [1.812, 5.393, 12.736], [1.82, 1.801, 12.736], [1.815, 23.377, 12.74], [-0.0, 19.779, 10.599], [0.0, 16.182, 10.599], [-0.001, 12.585, 10.597], [0.001, 8.989, 10.594], [-0.001, 5.394, 10.594], [0.001, 1.799, 10.594], [-0.0, 23.375, 10.597], [1.816, 21.577, 10.592], [1.817, 17.98, 10.594], [1.816, 14.383, 10.592], [1.817, 10.787, 10.59], [1.817, 7.191, 10.588], [1.816, 3.597, 10.588], [1.817, 0.001, 10.59], [0.0, 21.576, 8.448], [0.0, 17.98, 8.448], [0.0, 14.384, 8.448], [0.0, 10.788, 8.448], [0.0, 7.192, 8.448], [0.0, 3.596, 8.448], [0.0, 0.0, 8.448], [1.817, 19.778, 7.028], [1.817, 16.182, 7.028], [1.817, 12.586, 7.028], [1.817, 8.99, 7.028], [1.817, 5.394, 7.028], [1.817, 1.798, 7.028], [1.817, 23.374, 7.028]]}}], "run_times": ["starting structure from the learned potential PET-MAD, 2 runs (48 to 66 atoms): 27 to 32 s each on 16 vCPUs (AMD EPYC).", "r²SCAN+rVV10 relaxation in our DFT code, 2 runs (48 to 66 atoms): 170 to 386 s each on 16 vCPUs (AMD EPYC).", "r²SCAN+rVV10 single point in our DFT code, 2 runs (48 to 66 atoms): 84 to 227 s each on 16 vCPUs (AMD EPYC, Intel Xeon).", "r²SCAN+rVV10 single points on the whole and its two parts in our DFT code, 2 runs (48 to 66 atoms): 204 to 265 s each on 16 vCPUs (AMD EPYC, Intel Xeon)."]}